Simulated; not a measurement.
{"formula": "AlSn4Sb5", "space_group": "R3m", "property": "band gap under pressure", "method": {"name": "r²SCAN+rVV10, from cells of slightly less and more volume with the shape and atoms relaxed, at 0 K", "program": "dft", "known_error": "In our tests of r²SCAN on nine mostly stiff crystals without moments, the gap's dE/d ln V was on average 1.0 eV from the measured one and its dE/dP 7 meV per GPa, though a soft crystal's error per GPa can be many times that."}, "notes": ["Its molecules, chains or layers are only weakly bound to one another, so the modulus, and any slope per GPa, is rough.", "The remaining notes are on the crystal's structure and ground state.", "With spin–orbit coupling a gap in r²SCAN+rVV10 is usually too narrow, so it needn't be nearer the real one than the gap without."], "caution": "Some of these results are doubtful; see the notes after them.", "structure": {"cell": {"a": 4.357, "c": 68.837}, "sites": [["Al", "3a", 0, 0, 0], ["Sn", "3a", 0, 0, 0.1952], ["Sn", "3a", 0, 0, 0.3873], ["Sn", "3a", 0, 0, 0.6079], ["Sn", "3a", 0, 0, 0.8005], ["Sb", "3a", 0, 0, 0.1543], ["Sb", "3a", 0, 0, 0.3463], ["Sb", "3a", 0, 0, 0.5477], ["Sb", "3a", 0, 0, 0.7398], ["Sb", "3a", 0, 0, 0.9619]], "relaxed_in": "r²SCAN+rVV10", "starting_structure": "a calculated one from the Alexandria database"}, "values": {"gap_slope_with_pressure_meV_per_GPa": -307, "gap_slope_with_log_volume_eV": 5.34, "least_direct_gap_slope_with_log_volume_eV": 1.2, "hydrostatic_bulk_modulus_GPa": 17.4}, "ground_state": {"method": "r²SCAN+rVV10", "program": "dft", "energy_above_hull_meV_per_atom": 127, "band_gap_eV": 0.22, "band_gap_with_spin_orbit_eV": 0.11, "magnetic_order": "none"}, "notes_on_the_results": {"notes": ["With 1% less and more volume (steps of 0.01 in ln V), and the shape and atoms relaxed, the pressure changes by +0.19 and −0.16 GPa, which is a bulk modulus of 17.4 GPa. Each 1% of volume changes a by 0.17% and c by 0.67%.", "The r²SCAN+rVV10 gap changes by −55 meV when squeezed and by +52 meV when stretched, so dE/d ln V is 5.34 eV and dE/dP is −306.5 meV per GPa.", "The least direct gap changes by −13 meV when squeezed and by +11 meV when stretched, so its dE/d ln V is 1.20 eV and its dE/dP is −68.9 meV per GPa.", "A small strain leads to a lower energy, so the structure may be unstable, and these results are for it with its symmetry kept.", "Spin–orbit coupling more than halves the gap in r²SCAN+rVV10, so these values, which leave it out, may be far off.", "The remaining notes are on the crystal's structure and ground state.", "In r²SCAN+rVV10, a gap as narrow as this crystal's is often half the real one, or less."]}, "run_times": {"this_property": ["r²SCAN+rVV10 relaxation in a fixed cell, 7 runs (10 atoms, 169 k-points): from 12 s (1 step) to 29 s (5 steps) on 16 vCPUs (Intel Xeon), summing to 2.3 min.", "r²SCAN+rVV10 single point with band energies, 3 runs (10 atoms, 64 k-points, bands at 61 k-points): 12 to 24 s each on 16 vCPUs, summing to 52 s.", "Together these used 51 vCPU-minutes."]}}